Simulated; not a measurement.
{"formula": "BaHgZnF6", "space_group": "P312", "property": "electric field gradients and quadrupole couplings", "method": {"name": "r²SCAN", "program": "dft", "known_error": "These runs use's own PAW data, which differ from the ground state's."}, "notes": ["The gradients are for atoms at rest. Vzz is the tensor's principal value of largest size. A coupling is the size of eQVzz/h, for the isotope's tabulated quadrupole moment Q (Stone, IAEA, INDC(NDS)-0833, 2021).", "Spin–orbit coupling is left out, which can move the gradients at and beside Hg. In our tests it moved some heavy elements' by next to nothing, and Bi's in Bi₂Se₃ by over half.", "We haven't compared a gradient at Hg with measurement, so the known error doesn't cover it.", "The remaining notes are on the crystal's structure and ground state.", "The gap of a halide in r²SCAN is typically 25 to 35% too narrow, by our tests."], "structure": {"cell": {"a": 5.729, "c": 5.472}, "sites": [["Ba", "1a", 0, 0, 0], ["Hg", "1d", "1/3", "2/3", 0.5], ["Zn", "1f", "2/3", "1/3", 0.5], ["F", "6l", 0.3807, 0.0347, 0.7114]], "relaxed_in": "r²SCAN", "starting_structure": "a calculated one from the Alexandria database"}, "values": {"sites": {"Ba": {"Vzz_1e21_V_per_m2": -3.28, "asymmetry": 0.0, "isotope": "137Ba", "quadrupole_coupling_size_MHz": 18.7, "highest_NQR_line_MHz": 9.36}, "Hg": {"Vzz_1e21_V_per_m2": 10.8, "asymmetry": 0.0, "Vzz_axis": "along c", "isotope": "201Hg", "quadrupole_coupling_size_MHz": 101, "highest_NQR_line_MHz": 50.5}, "Zn": {"Vzz_1e21_V_per_m2": 0.193, "asymmetry": 0.0, "isotope": "67Zn", "quadrupole_coupling_size_MHz": 0.569, "highest_NQR_line_MHz": 0.171}, "F": {"Vzz_1e21_V_per_m2": -5.94, "asymmetry": 0.51}}}, "ground_state": {"method": "r²SCAN", "program": "dft", "energy_above_hull_meV_per_atom": 58, "magnetic_order": "none"}, "run_times": {"this_property": ["r²SCAN single point with electric field gradients (9 atoms, 7×7×7 k-mesh): 28 s on 4 vCPUs (Intel Xeon)."]}}